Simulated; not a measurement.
{"series": "On the fivefold site of the (01-12) face of a trifluoride of corner-sharing octahedra, a metal atom takes 2 H in exchange for the surface's halide", "what_changes": "the compound", "about": "These values are gathered from the members' own records, and the series may have further members that aren't given here. A pair of members is compared in the methods that have both. The methods disagree on it if two put it in opposite orders, each by more than any stated margin, and it's otherwise too close to tell if one is within that margin. Signs are counted likewise. A percentage is null where the mean size is within the margin. Agreement between methods doesn't show that they're right.", "quantities": [{"quantity": "the energy to take up the last ligand from its acid, in eV", "methods_and_checks": ["A model of a step in thermal atomic layer etching. Materials and reagents are varied systematically, so this pair needn't be a known or workable etch. Each value is the energy of its equation's right side less the left, so a large positive one is a very unfavourable step. What isn't in square brackets is a gas. Each gas is the one written molecule, though some would condense or form dimers, as those of Al and Ga do strongly. Plane-wave PAW DFT, with no zero-point terms. Learned potentials proposed the structures, r²SCAN+rVV10 converged them, and any other method is a single point on those. RPBE has no dispersion term, so can put a state that dispersion binds, as it does a large adsorbed molecule, far too high. This sort missed our check against the temperatures at which chlorosilanes and TiCl₄ begin to etch fluoride powders, which tests only an order. Over 17 cases, the energy of an atom's whole removal from one flat face in r²SCAN+rVV10 put 28 of 38 like pairs (74%) in the measured order, where the mark was 75% and chance gives 50%. Those cases rest on seven slabs, and no other ligand or sort of surface was tested. With two or more ligands on the atom, one search alone can miss a far lower form. "], "members": [{"member": "AlF₃", "note": "[Al with 1 H] + H₂ → [Al with 2 H] + HF. With 2 H, a form with a ligand on a neighbouring atom may lie lower. With 2 H, 1 H lies under the surface, and no way there was calculated. So that state's energy isn't that of binding on top. By a learned potential, the surface with 1 H on its Al atom and 1 F fewer is metastable by about 0.5 eV.", "r²SCAN+rVV10": 2.35, "HSE06-D3(BJ)": 2.06, "rev-vdW-DF2": 2.14, "RPBE": 1.87, "ωB97M-V": 2.25}, {"member": "GaF₃", "note": "[Ga with 1 H] + H₂ → [Ga with 2 H] + HF. By a learned potential, the surface with 2 H on its Ga atom and 2 F fewer is metastable by about 2.9 eV.", "r²SCAN+rVV10": 1.41, "HSE06-D3(BJ)": 1.21, "rev-vdW-DF2": 1.19, "RPBE": 1.08, "ωB97M-V": 1.29}], "agreement": {"margin": 0.03, "all methods but RPBE": {"on_each_member's_sign": {"agree": 2, "disagree": 0}, "on_each_pair's_order": {"agree": 1, "disagree": 0}}, "all methods": {"on_each_member's_sign": {"agree": 2, "disagree": 0}, "on_each_pair's_order": {"agree": 1, "disagree": 0}}, "HSE06-D3(BJ) against r²SCAN+rVV10": {"on_each_member's_sign": {"agree": 2, "disagree": 0}, "on_each_pair's_order": {"agree": 1, "disagree": 0}, "mean_difference": -0.245, "mean_absolute_difference_as_percent_of_the_mean_size": 13.0, "mean_absolute_difference_in_changes_between_members_as_percent_of_their_mean_size": 9.6}, "rev-vdW-DF2 against r²SCAN+rVV10": {"on_each_member's_sign": {"agree": 2, "disagree": 0}, "on_each_pair's_order": {"agree": 1, "disagree": 0}, "mean_difference": -0.215, "mean_absolute_difference_as_percent_of_the_mean_size": 11.4, "mean_absolute_difference_in_changes_between_members_as_percent_of_their_mean_size": 1.1}, "ωB97M-V against r²SCAN+rVV10": {"on_each_member's_sign": {"agree": 2, "disagree": 0}, "on_each_pair's_order": {"agree": 1, "disagree": 0}, "mean_difference": -0.11, "mean_absolute_difference_as_percent_of_the_mean_size": 5.9, "mean_absolute_difference_in_changes_between_members_as_percent_of_their_mean_size": 2.1}, "RPBE against r²SCAN+rVV10": {"on_each_member's_sign": {"agree": 2, "disagree": 0}, "on_each_pair's_order": {"agree": 1, "disagree": 0}, "mean_difference": -0.405, "mean_absolute_difference_as_percent_of_the_mean_size": 21.5, "mean_absolute_difference_in_changes_between_members_as_percent_of_their_mean_size": 16.0}}}, {"quantity": "the energy for the atom to leave with its ligands, in eV", "methods_and_checks": ["A model of a step in thermal atomic layer etching. Materials and reagents are varied systematically, so this pair needn't be a known or workable etch. Each value is the energy of its equation's right side less the left, so a large positive one is a very unfavourable step. What isn't in square brackets is a gas. Each gas is the one written molecule, though some would condense or form dimers, as those of Al and Ga do strongly. Plane-wave PAW DFT, with no zero-point terms. Learned potentials proposed the structures, r²SCAN+rVV10 converged them, and any other method is a single point on those. RPBE has no dispersion term, so can put a state that dispersion binds, as it does a large adsorbed molecule, far too high. This sort missed our check against the temperatures at which chlorosilanes and TiCl₄ begin to etch fluoride powders, which tests only an order. Over 17 cases, the energy of an atom's whole removal from one flat face in r²SCAN+rVV10 put 28 of 38 like pairs (74%) in the measured order, where the mark was 75% and chance gives 50%. Those cases rest on seven slabs, and no other ligand or sort of surface was tested. With two or more ligands on the atom, one search alone can miss a far lower form. "], "members": [{"member": "AlF₃", "note": "[Al with 2 H] → [vacancy] + AlH₂F. With 2 H, a form with a ligand on a neighbouring atom may lie lower. With 2 H, 1 H lies under the surface, and no way there was calculated. So that state's energy isn't that of binding on top. In r²SCAN+rVV10 the vacancy can heal by 0.7 eV.", "r²SCAN+rVV10": 4.42, "HSE06-D3(BJ)": 4.18, "rev-vdW-DF2": 3.76, "RPBE": 2.61, "ωB97M-V": 4.19}, {"member": "GaF₃", "note": "[Ga with 2 H] → [vacancy] + GaH₂F. By a learned potential, the surface with 2 H on its Ga atom and 2 F fewer is metastable by about 2.9 eV. In r²SCAN+rVV10 the vacancy can heal by 1.1 eV.", "r²SCAN+rVV10": 3.02, "HSE06-D3(BJ)": 2.68, "rev-vdW-DF2": 2.39, "RPBE": 1.19, "ωB97M-V": 2.81}], "agreement": {"margin": 0.03, "all methods but RPBE": {"on_each_member's_sign": {"agree": 2, "disagree": 0}, "on_each_pair's_order": {"agree": 1, "disagree": 0}}, "all methods": {"on_each_member's_sign": {"agree": 2, "disagree": 0}, "on_each_pair's_order": {"agree": 1, "disagree": 0}}, "HSE06-D3(BJ) against r²SCAN+rVV10": {"on_each_member's_sign": {"agree": 2, "disagree": 0}, "on_each_pair's_order": {"agree": 1, "disagree": 0}, "mean_difference": -0.29, "mean_absolute_difference_as_percent_of_the_mean_size": 7.8, "mean_absolute_difference_in_changes_between_members_as_percent_of_their_mean_size": 7.1}, "rev-vdW-DF2 against r²SCAN+rVV10": {"on_each_member's_sign": {"agree": 2, "disagree": 0}, "on_each_pair's_order": {"agree": 1, "disagree": 0}, "mean_difference": -0.645, "mean_absolute_difference_as_percent_of_the_mean_size": 17.3, "mean_absolute_difference_in_changes_between_members_as_percent_of_their_mean_size": 2.1}, "ωB97M-V against r²SCAN+rVV10": {"on_each_member's_sign": {"agree": 2, "disagree": 0}, "on_each_pair's_order": {"agree": 1, "disagree": 0}, "mean_difference": -0.22, "mean_absolute_difference_as_percent_of_the_mean_size": 5.9, "mean_absolute_difference_in_changes_between_members_as_percent_of_their_mean_size": 1.4}, "RPBE against r²SCAN+rVV10": {"on_each_member's_sign": {"agree": 2, "disagree": 0}, "on_each_pair's_order": {"agree": 1, "disagree": 0}, "mean_difference": -1.82, "mean_absolute_difference_as_percent_of_the_mean_size": 48.9, "mean_absolute_difference_in_changes_between_members_as_percent_of_their_mean_size": 1.4}}}, {"quantity": "the energy of the whole removal from this site, in eV", "methods_and_checks": ["A model of a step in thermal atomic layer etching. Materials and reagents are varied systematically, so this pair needn't be a known or workable etch. Each value is the energy of its equation's right side less the left, so a large positive one is a very unfavourable step. What isn't in square brackets is a gas. Each gas is the one written molecule, though some would condense or form dimers, as those of Al and Ga do strongly. Plane-wave PAW DFT, with no zero-point terms. Learned potentials proposed the structures, r²SCAN+rVV10 converged them, and any other method is a single point on those. RPBE has no dispersion term, so can put a state that dispersion binds, as it does a large adsorbed molecule, far too high. This sort missed our check against the temperatures at which chlorosilanes and TiCl₄ begin to etch fluoride powders, which tests only an order. Over 17 cases, the energy of an atom's whole removal from one flat face in r²SCAN+rVV10 put 28 of 38 like pairs (74%) in the measured order, where the mark was 75% and chance gives 50%. Those cases rest on seven slabs, and no other ligand or sort of surface was tested. With two or more ligands on the atom, one search alone can miss a far lower form. "], "members": [{"member": "AlF₃", "note": "[surface] + 2 H₂ → [vacancy] + AlH₂F + 2 HF. In r²SCAN+rVV10 the vacancy can heal by 0.7 eV.", "r²SCAN+rVV10": 9.16, "HSE06-D3(BJ)": 8.34, "rev-vdW-DF2": 8.04, "RPBE": 6.32, "ωB97M-V": 8.72}, {"member": "GaF₃", "note": "[surface] + 2 H₂ → [vacancy] + GaH₂F + 2 HF. In r²SCAN+rVV10 the vacancy can heal by 1.1 eV.", "r²SCAN+rVV10": 5.81, "HSE06-D3(BJ)": 5.0, "rev-vdW-DF2": 4.68, "RPBE": 3.12, "ωB97M-V": 5.4}], "agreement": {"margin": 0.03, "all methods but RPBE": {"on_each_member's_sign": {"agree": 2, "disagree": 0}, "on_each_pair's_order": {"agree": 1, "disagree": 0}}, "all methods": {"on_each_member's_sign": {"agree": 2, "disagree": 0}, "on_each_pair's_order": {"agree": 1, "disagree": 0}}, "HSE06-D3(BJ) against r²SCAN+rVV10": {"on_each_member's_sign": {"agree": 2, "disagree": 0}, "on_each_pair's_order": {"agree": 1, "disagree": 0}, "mean_difference": -0.815, "mean_absolute_difference_as_percent_of_the_mean_size": 10.9, "mean_absolute_difference_in_changes_between_members_as_percent_of_their_mean_size": 0.3}, "rev-vdW-DF2 against r²SCAN+rVV10": {"on_each_member's_sign": {"agree": 2, "disagree": 0}, "on_each_pair's_order": {"agree": 1, "disagree": 0}, "mean_difference": -1.13, "mean_absolute_difference_as_percent_of_the_mean_size": 15.0, "mean_absolute_difference_in_changes_between_members_as_percent_of_their_mean_size": 0.3}, "ωB97M-V against r²SCAN+rVV10": {"on_each_member's_sign": {"agree": 2, "disagree": 0}, "on_each_pair's_order": {"agree": 1, "disagree": 0}, "mean_difference": -0.425, "mean_absolute_difference_as_percent_of_the_mean_size": 5.7, "mean_absolute_difference_in_changes_between_members_as_percent_of_their_mean_size": 0.9}, "RPBE against r²SCAN+rVV10": {"on_each_member's_sign": {"agree": 2, "disagree": 0}, "on_each_pair's_order": {"agree": 1, "disagree": 0}, "mean_difference": -2.76, "mean_absolute_difference_as_percent_of_the_mean_size": 36.9, "mean_absolute_difference_in_changes_between_members_as_percent_of_their_mean_size": 4.5}}}, {"quantity": "the energy of the whole removal from the bulk crystal, in eV", "methods_and_checks": ["A model of a step in thermal atomic layer etching. Materials and reagents are varied systematically, so this pair needn't be a known or workable etch. Each value is the energy of its equation's right side less the left, so a large positive one is a very unfavourable step. What isn't in square brackets is a gas. Each gas is the one written molecule, though some would condense or form dimers, as those of Al and Ga do strongly. Plane-wave PAW DFT, with no zero-point terms. Learned potentials proposed the structures, r²SCAN+rVV10 converged them, and any other method is a single point on those. RPBE has no dispersion term, so can put a state that dispersion binds, as it does a large adsorbed molecule, far too high. This sort missed our check against the temperatures at which chlorosilanes and TiCl₄ begin to etch fluoride powders, which tests only an order. Over 17 cases, the energy of an atom's whole removal from one flat face in r²SCAN+rVV10 put 28 of 38 like pairs (74%) in the measured order, where the mark was 75% and chance gives 50%. Those cases rest on seven slabs, and no other ligand or sort of surface was tested. With two or more ligands on the atom, one search alone can miss a far lower form. "], "members": [{"member": "AlF₃", "note": "[Al's share of the crystal] + 2 H₂ → AlH₂F + 2 HF.", "r²SCAN+rVV10": 6.9, "HSE06-D3(BJ)": 6.25, "rev-vdW-DF2": 6.12, "RPBE": 4.9, "ωB97M-V": 6.51}, {"member": "GaF₃", "note": "[Ga's share of the crystal] + 2 H₂ → GaH₂F + 2 HF.", "r²SCAN+rVV10": 3.98, "HSE06-D3(BJ)": 3.3, "rev-vdW-DF2": 3.16, "RPBE": 1.98, "ωB97M-V": 3.6}], "agreement": {"margin": 0.03, "all methods but RPBE": {"on_each_member's_sign": {"agree": 2, "disagree": 0}, "on_each_pair's_order": {"agree": 1, "disagree": 0}}, "all methods": {"on_each_member's_sign": {"agree": 2, "disagree": 0}, "on_each_pair's_order": {"agree": 1, "disagree": 0}}, "HSE06-D3(BJ) against r²SCAN+rVV10": {"on_each_member's_sign": {"agree": 2, "disagree": 0}, "on_each_pair's_order": {"agree": 1, "disagree": 0}, "mean_difference": -0.665, "mean_absolute_difference_as_percent_of_the_mean_size": 12.2, "mean_absolute_difference_in_changes_between_members_as_percent_of_their_mean_size": 1.0}, "rev-vdW-DF2 against r²SCAN+rVV10": {"on_each_member's_sign": {"agree": 2, "disagree": 0}, "on_each_pair's_order": {"agree": 1, "disagree": 0}, "mean_difference": -0.8, "mean_absolute_difference_as_percent_of_the_mean_size": 14.7, "mean_absolute_difference_in_changes_between_members_as_percent_of_their_mean_size": 1.4}, "ωB97M-V against r²SCAN+rVV10": {"on_each_member's_sign": {"agree": 2, "disagree": 0}, "on_each_pair's_order": {"agree": 1, "disagree": 0}, "mean_difference": -0.385, "mean_absolute_difference_as_percent_of_the_mean_size": 7.1, "mean_absolute_difference_in_changes_between_members_as_percent_of_their_mean_size": 0.3}, "RPBE against r²SCAN+rVV10": {"on_each_member's_sign": {"agree": 2, "disagree": 0}, "on_each_pair's_order": {"agree": 1, "disagree": 0}, "mean_difference": -2.0, "mean_absolute_difference_as_percent_of_the_mean_size": 36.8, "mean_absolute_difference_in_changes_between_members_as_percent_of_their_mean_size": 0.0}}}, {"quantity": "the energy to take up the last ligand from another reagent, in eV", "methods_and_checks": ["A model of a step in thermal atomic layer etching. Materials and reagents are varied systematically, so this pair needn't be a known or workable etch. Each value is the energy of its equation's right side less the left, so a large positive one is a very unfavourable step. What isn't in square brackets is a gas. Each gas is the one written molecule, though some would condense or form dimers, as those of Al and Ga do strongly. Plane-wave PAW DFT, with no zero-point terms. Learned potentials proposed the structures, r²SCAN+rVV10 converged them, and any other method is a single point on those. RPBE has no dispersion term, so can put a state that dispersion binds, as it does a large adsorbed molecule, far too high. This sort missed our check against the temperatures at which chlorosilanes and TiCl₄ begin to etch fluoride powders, which tests only an order. Over 17 cases, the energy of an atom's whole removal from one flat face in r²SCAN+rVV10 put 28 of 38 like pairs (74%) in the measured order, where the mark was 75% and chance gives 50%. Those cases rest on seven slabs, and no other ligand or sort of surface was tested. With two or more ligands on the atom, one search alone can miss a far lower form. "], "members": [{"member": "AlF₃", "note": "[Al with 1 H] + SiH₄ → [Al with 2 H] + SiH₃F. With 2 H, a form with a ligand on a neighbouring atom may lie lower. With 2 H, 1 H lies under the surface, and no way there was calculated. So that state's energy isn't that of binding on top. By a learned potential, the surface with 1 H on its Al atom and 1 F fewer is metastable by about 0.5 eV.", "r²SCAN+rVV10": 1.19, "HSE06-D3(BJ)": 1.06, "rev-vdW-DF2": 1.04, "RPBE": 0.9, "ωB97M-V": 1.15}, {"member": "GaF₃", "note": "[Ga with 1 H] + SiH₄ → [Ga with 2 H] + SiH₃F. By a learned potential, the surface with 2 H on its Ga atom and 2 F fewer is metastable by about 2.9 eV.", "r²SCAN+rVV10": 0.25, "HSE06-D3(BJ)": 0.21, "rev-vdW-DF2": 0.09, "RPBE": 0.11, "ωB97M-V": 0.19}], "agreement": {"margin": 0.03, "all methods but RPBE": {"on_each_member's_sign": {"agree": 2, "disagree": 0}, "on_each_pair's_order": {"agree": 1, "disagree": 0}}, "all methods": {"on_each_member's_sign": {"agree": 2, "disagree": 0}, "on_each_pair's_order": {"agree": 1, "disagree": 0}}, "HSE06-D3(BJ) against r²SCAN+rVV10": {"on_each_member's_sign": {"agree": 2, "disagree": 0}, "on_each_pair's_order": {"agree": 1, "disagree": 0}, "mean_difference": -0.085, "mean_absolute_difference_as_percent_of_the_mean_size": 11.8, "mean_absolute_difference_in_changes_between_members_as_percent_of_their_mean_size": 9.6}, "rev-vdW-DF2 against r²SCAN+rVV10": {"on_each_member's_sign": {"agree": 2, "disagree": 0}, "on_each_pair's_order": {"agree": 1, "disagree": 0}, "mean_difference": -0.155, "mean_absolute_difference_as_percent_of_the_mean_size": 21.5, "mean_absolute_difference_in_changes_between_members_as_percent_of_their_mean_size": 1.1}, "ωB97M-V against r²SCAN+rVV10": {"on_each_member's_sign": {"agree": 2, "disagree": 0}, "on_each_pair's_order": {"agree": 1, "disagree": 0}, "mean_difference": -0.05, "mean_absolute_difference_as_percent_of_the_mean_size": 6.9, "mean_absolute_difference_in_changes_between_members_as_percent_of_their_mean_size": 2.1}, "RPBE against r²SCAN+rVV10": {"on_each_member's_sign": {"agree": 2, "disagree": 0}, "on_each_pair's_order": {"agree": 1, "disagree": 0}, "mean_difference": -0.215, "mean_absolute_difference_as_percent_of_the_mean_size": 29.9, "mean_absolute_difference_in_changes_between_members_as_percent_of_their_mean_size": 16.0}}}, {"quantity": "the energy of the whole removal from this site by that reagent, in eV", "methods_and_checks": ["A model of a step in thermal atomic layer etching. Materials and reagents are varied systematically, so this pair needn't be a known or workable etch. Each value is the energy of its equation's right side less the left, so a large positive one is a very unfavourable step. What isn't in square brackets is a gas. Each gas is the one written molecule, though some would condense or form dimers, as those of Al and Ga do strongly. Plane-wave PAW DFT, with no zero-point terms. Learned potentials proposed the structures, r²SCAN+rVV10 converged them, and any other method is a single point on those. RPBE has no dispersion term, so can put a state that dispersion binds, as it does a large adsorbed molecule, far too high. This sort missed our check against the temperatures at which chlorosilanes and TiCl₄ begin to etch fluoride powders, which tests only an order. Over 17 cases, the energy of an atom's whole removal from one flat face in r²SCAN+rVV10 put 28 of 38 like pairs (74%) in the measured order, where the mark was 75% and chance gives 50%. Those cases rest on seven slabs, and no other ligand or sort of surface was tested. With two or more ligands on the atom, one search alone can miss a far lower form. "], "members": [{"member": "AlF₃", "note": "[surface] + 2 SiH₄ → [vacancy] + AlH₂F + 2 SiH₃F. In r²SCAN+rVV10 the vacancy can heal by 0.7 eV.", "r²SCAN+rVV10": 6.85, "HSE06-D3(BJ)": 6.34, "rev-vdW-DF2": 5.84, "RPBE": 4.38, "ωB97M-V": 6.52}, {"member": "GaF₃", "note": "[surface] + 2 SiH₄ → [vacancy] + GaH₂F + 2 SiH₃F. In r²SCAN+rVV10 the vacancy can heal by 1.1 eV.", "r²SCAN+rVV10": 3.49, "HSE06-D3(BJ)": 3.01, "rev-vdW-DF2": 2.48, "RPBE": 1.17, "ωB97M-V": 3.19}], "agreement": {"margin": 0.03, "all methods but RPBE": {"on_each_member's_sign": {"agree": 2, "disagree": 0}, "on_each_pair's_order": {"agree": 1, "disagree": 0}}, "all methods": {"on_each_member's_sign": {"agree": 2, "disagree": 0}, "on_each_pair's_order": {"agree": 1, "disagree": 0}}, "HSE06-D3(BJ) against r²SCAN+rVV10": {"on_each_member's_sign": {"agree": 2, "disagree": 0}, "on_each_pair's_order": {"agree": 1, "disagree": 0}, "mean_difference": -0.495, "mean_absolute_difference_as_percent_of_the_mean_size": 9.6, "mean_absolute_difference_in_changes_between_members_as_percent_of_their_mean_size": 0.9}, "rev-vdW-DF2 against r²SCAN+rVV10": {"on_each_member's_sign": {"agree": 2, "disagree": 0}, "on_each_pair's_order": {"agree": 1, "disagree": 0}, "mean_difference": -1.01, "mean_absolute_difference_as_percent_of_the_mean_size": 19.5, "mean_absolute_difference_in_changes_between_members_as_percent_of_their_mean_size": 0.0}, "ωB97M-V against r²SCAN+rVV10": {"on_each_member's_sign": {"agree": 2, "disagree": 0}, "on_each_pair's_order": {"agree": 1, "disagree": 0}, "mean_difference": -0.315, "mean_absolute_difference_as_percent_of_the_mean_size": 6.1, "mean_absolute_difference_in_changes_between_members_as_percent_of_their_mean_size": 0.9}, "RPBE against r²SCAN+rVV10": {"on_each_member's_sign": {"agree": 2, "disagree": 0}, "on_each_pair's_order": {"agree": 1, "disagree": 0}, "mean_difference": -2.4, "mean_absolute_difference_as_percent_of_the_mean_size": 46.3, "mean_absolute_difference_in_changes_between_members_as_percent_of_their_mean_size": 4.5}}}]}